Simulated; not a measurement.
{"formula": "Zr3N4", "space_group": "I-43d", "property": "point defect", "of": {"defect": "S on N's site"}, "method": {"name": "HSE06 supercell at one k-point, with the atoms held where r²SCAN left them after a search in PBEsol, and corrected for its size", "program": "VASP 6.6.1, with our DFT code for the band gap and the permittivities, and pydefect 0.10.1 for the correction", "known_error": "Twenty donors' levels were 0.13 eV from measured ones on average, but the eight deeper than 0.1 eV were 0.3 off and the worst 1.2."}, "notes": ["Charges from +1 to −1 were calculated, in a supercell of 56 atoms whose images lie 9.6 Å apart. There, at one mean-value k-point, away from Γ, VASP relaxed eight defect structures with PBEsol, and then, with r²SCAN, the best at each charge that the defect held. A relaxation stops, often at its first step in the second functional, once it is predicted to gain under 4 meV more in the first or 8 meV in the second, and that gain is counted. One that runs out of steps may have up to 50 meV left. The size correction (after Kumagai and Oba) uses a static permittivity of 44.", "Only the nearest neighbours are listed, so longer bonds may be left out.", "A shallow level's depth isn't the hybrid's own, since the model takes its mass and permittivity from the study in r²SCAN.", "The remaining notes are on the crystal's structure and ground state.", "The measured crystal that matches it was made under high pressure, and may be only metastable at normal pressure.", "A real form can lie above another if it is made at high pressure or temperature. DFT can also misrank two forms, as r²SCAN puts rutile above anatase, and hcp Co above bcc."], "caution": "Some of these results are doubtful; see the notes after them.", "structure": {"cell": {"a": 6.776}, "sites": [["Zr", "12a", 0.375, 0, 0.25], ["N", "16c", 0.0647, 0.0647, 0.0647]], "relaxed_in": "r²SCAN", "starting_structure": "a measured one from the Crystallography Open Database"}, "values": {"host_band_gap_eV": 1.56, "stable_charges": [1, 0], "transition_levels": [{"charges": "+1/0", "above_valence_band_eV": 1.56, "below_conduction_band_eV": 0.0, "kind": "shallow donor"}]}, "ground_state": {"method": "r²SCAN", "program": "our DFT code", "energy_above_hull_meV_per_atom": 61, "magnetic_order": "none"}, "notes_on_the_results": {"notes": ["VASP then ran HSE06 on two of the defect's structures and on the perfect cell, with the atoms held. Those are the states that were stable in r²SCAN or might become so, and the hybrid hasn't tested any other charge. The valence-band top is the perfect cell's highest level, moved by r²SCAN's step from its k-point to the true top, and the gap of 1.6 eV is HSE06's by our DFT code.", "As the Fermi level rises through the gap, the defect's charge goes from +1 to 0. (+1/0) is shallow: no deeper state of its electron was found, and a hydrogen-like model with a calculated band mass of 0.43 free-electron masses binds it by under 0.01 eV. No negative state was found to be stable in the gap.", "Counting from the valence-band top, the study from r²SCAN's energies, in the same gap, has (+1/0) shallow, under 0.01 eV from the conduction-band bottom by a hydrogen-like model.", "At a charge of +1, it has 6 Zr at 2.46 to 2.53 Å and 4 N at 2.65 to 2.87 Å, where N had 6 Zr at 2.22 to 2.49 Å and 4 N at 2.66 to 2.93 Å.", "In HSE06 some of the charge is in a band at a charge of 0, so that state is left out.", "At a charge of −1 the extra electrons spread widely from each of the search's usual starting structures that settled in PBEsol, whose conduction band lies too low. So four distorted starting structures were relaxed again at a k-point where that band lies 0.39 eV higher. None gave a settled structure with those electrons localised in the gap. A DX centre isn't ruled out.", "These further numbers aren't settled. A state at a charge of 0 isn't counted, since some of the charge is in a band. If it is counted, then by HSE06's own states, at +1 and 0, (+1/0) lies 0.45 eV inside the conduction band. The energy of so spread an electron depends on the cell. At its one k-point, the perfect crystal's lowest empty level lies 0.81 eV above the conduction-band bottom, and the electron gains up to 0.21 eV by exchange with itself.", "The remaining notes are on the crystal's structure and ground state.", "The crystal lies 61 meV per atom above another structure of this formula, one from the Materials Project in space group Pnma.", "At its size, the gap in r²SCAN is typically 20 to 40% too narrow, by our tests, and can be under half the real one."]}, "run_times": {"this_property": ["Our DFT code, r²SCAN single point (14 atoms, 4×4×4 k-mesh): 8 s on 4 vCPUs (AMD EPYC).", "Our DFT code, HSE06 single point with band energies (14 atoms, 5×5×5 k-mesh, bands at 1 k-point): 42 s on 16 vCPUs (AMD EPYC).", "Our DFT code, r²SCAN single point with band energies (14 atoms, 5×5×5 k-mesh, bands at 4 k-points): 7 s on 4 vCPUs (AMD EPYC).", "Our DFT code, r²SCAN DFPT Γ-point phonons, permittivity and Born charges with their ground state (14 atoms, 6×6×6 k-mesh, further k-points of its own for the field's response): 42 s on 16 vCPUs (AMD EPYC).", "pydefect, finite-size charge corrections, 8 runs: 2 to 3 s each on 4 vCPUs, summing to 17 s.", "Its runs, timed or not, include those on the perfect crystal, and the semilocal search for the defect's structures."]}}